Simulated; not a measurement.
{"formula": "Sr2CuIn3", "space_group": "Cm", "property": "orbital make-up of the electronic states", "method": {"name": "r²SCAN, with Löwdin's projections of the states", "program": "our DFT code", "known_error": "In our tests on 61 crystals, our DFT code and VASP agreed within 0.05 eV on a centre and 1 point on a share nine times in ten, but another choice of orbitals often changes a share by 10 to 60% of itself, and typically moves a centre by 0.1 eV, or by 0.3 for an early metal's d and 0.7 for a metal's p."}, "notes": ["Our DFT code projects the states on free atoms' orbitals, made orthogonal by Löwdin's method, and our own script averages over energy, so counts and shares are approximate.", "A shell's centre is the mean energy of the middle 80% of its filled states, over all its element's atoms, and its marks are the means around their 10% and 90% points. Its count includes its share of the bonds, so a formally empty shell has one too.", "Energies are from the Fermi level, and states are counted down to −12 eV, or −17 for In 5s and In 5p. A shell may have gaps between its marks, so its centre is a mean and needn't be a level. Weight in a distant band can pull a mark far out, and the centre too.", "Densities of states are of both spins, and are converged to about 5%, except beside narrow peaks and in dips. Those at the Fermi level are averaged over about 0.1 eV, so beside a steep edge they take in its tail.", "The rest of the states lies in shells that aren't named, such as most elements' outer s, or in no orbital, as between the atoms. Most metals' empty p shells aren't projected on, so their neighbours' counts and shares take in part of that weight.", "The empty d shell of Sr is projected on for the shares, and not for the counts.", "The d shell of Sr is wide enough to take in part of the neighbours' states, so its weight at the Fermi level can be too high.", "These states are calculated without spin–orbit coupling, which would split In 5p."], "values": {"filled_shells": {"Cu 3d": {"electrons_per_atom": 9.8, "centre_eV": -2.69, "lower_mark_eV": -2.9, "upper_mark_eV": -2.3}, "In 5s": {"electrons_per_atom": 1.3, "centre_eV": -5.45, "lower_mark_eV": -7.5, "upper_mark_eV": -2.0}, "In 5p": {"electrons_per_atom": 2.6, "centre_eV": -2.02, "lower_mark_eV": -5.5, "upper_mark_eV": -0.4}}, "states_at_the_fermi_level_per_eV_per_atom": 0.6, "mean_states_per_eV_per_atom_in_ranges_from_the_fermi_level": {"−1.5 to 0 eV": 0.55, "−0.3 to 0 eV": 0.49, "0 to 0.3 eV": 0.47, "0 to 1.5 eV": 0.46}, "shares_at_the_fermi_level_percent": {"In 5p": 52, "Sr 4d": 34, "In 5s": 4, "Cu 3d": 3, "the rest": 7}, "states_at_the_fermi_level_per_eV_per_atom_of_its_element": {"Sr 4d": 0.61, "Cu 3d": 0.12, "In 5s": 0.047, "In 5p": 0.62}}, "structure": {"cell": {"a": 11.567, "b": 4.854, "c": 7.961, "beta": 132.49}, "sites": [["Sr", "2a", 0, 0, 0], ["Sr", "2a", 0.0992, 0, 0.5945], ["Cu", "2a", 0.381, 0, 0.5647], ["In", "2a", 0.3837, 0, 0.2056], ["In", "2a", 0.6889, 0, 0.9803], ["In", "2a", 0.7297, 0, 0.4128]], "relaxed_in": "r²SCAN", "starting_structure": "a calculated one, made by putting other elements into a structure from the Materials Project or the Crystallography Open Database and relaxing it with the learned potential PET-OMat"}, "ground_state": {"method": "r²SCAN", "program": "our DFT code", "energy_above_hull_meV_per_atom": 50, "magnetic_order": "none"}, "notes_on_the_results": {"notes": ["Within 1.5 eV of the Fermi level the density of states, per eV and atom and averaged over about 0.1 eV, is highest (0.72) at −0.90 eV. Within 1.5 eV of the Fermi level it is lowest (0.26) at +0.70 eV."]}, "run_times": {"this_property": ["Our DFT code, r²SCAN single point with density of states, 2 runs (6 atoms, 9×9×9 k-mesh, 16×16×16 k-mesh for the density of states): 92 s to 1.8 min each on 16 vCPUs (AMD EPYC).", "Of these, the runs added for the analysis of the shells (methods run: r²SCAN) used 25 vCPU-minutes.", "Of these, the runs added for the analysis of the Fermi level (methods run: r²SCAN) used 29 vCPU-minutes.", "A calculation may also rest on runs that weren't added for it."]}}